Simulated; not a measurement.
{"formula": "RhGeTe", "space_group": "Pbca", "property": "point defect", "of": {"defect": "O on Te's site"}, "method": {"name": "HSE06 supercell at one k-point, with the atoms held where r²SCAN left them after a search in PBEsol, and corrected for its size", "program": "VASP 6.6.1, with our DFT code for the band gap and the permittivities, and pydefect 0.10.1 for the correction", "known_error": "This sort of defect wasn't checked systematically, but donors' levels deeper than 0.1 eV were 0.3 eV from measured ones on average, and anion vacancies' 0.5 eV."}, "notes": ["Charges from +2 to −2 were calculated, in a supercell of 96 atoms whose images lie 12.8 Å apart. There, at one mean-value k-point, away from Γ, VASP relaxed 19 defect structures with PBEsol, and then, with r²SCAN, the best at each charge that the defect held. A relaxation stops, often at its first step in the second functional, once it is predicted to gain under 4 meV more in the first or 8 meV in the second, and that gain is counted. One that runs out of steps may have up to 50 meV left. The size correction (after Kumagai and Oba) uses a static permittivity of 26 to 29 by axis, from our DFT code's perturbation theory with r²SCAN. That functional gives this crystal a direct gap of only 0.49 eV, so the permittivity is a rough one, from a coarse k-mesh that avoids the points of high symmetry.", "VASP then ran HSE06 on three of the defect's structures and on the perfect cell, with the atoms held. Those are the states that were stable in r²SCAN or might become so, and the hybrid hasn't tested any other charge. The valence-band top is the perfect cell's highest level, moved by r²SCAN's step from its k-point to the true top, and the gap of 0.7 eV is HSE06's by our DFT code. These values leave out spin–orbit coupling, which hardly changes the ground state's gap.", "An electron that might trap itself beside it wasn't sought. Only the nearest neighbours are listed, so longer bonds may be left out."], "caution": "The crystal's structure or ground state is in some doubt; see the notes after the results.", "values": {"host_band_gap_eV": 0.66, "stable_charges": [0], "transition_levels": []}, "structure": {"cell": {"a": 6.39, "b": 6.423, "c": 11.611}, "sites": [["Rh", "8c", 0.0035, 0.1126, 0.1105], ["Ge", "8c", 0.1549, 0.7322, 0.5699], ["Te", "8c", 0.1161, 0.5022, 0.8261]], "relaxed_in": "r²SCAN", "starting_structure": "a calculated one from the Materials Project"}, "ground_state": {"method": "r²SCAN", "program": "our DFT code", "energy_above_hull_meV_per_atom": 0, "magnetic_order": "none"}, "notes_on_the_results": {"notes": ["The defect is neutral at every Fermi level, with no level found in the gap. No positive state was found to be stable in the gap. No negative state was found to be stable in the gap (though the crossing (0/−1) lies only 0.02 eV inside the conduction band).", "Counting from the valence-band top, the study from r²SCAN's energies, in the same gap, has no level in the gap.", "At a charge of 0, it has 2 Ge at 1.93 to 2.03 Å and 2 Rh at 2.71 Å, where Te had 3 Rh at 2.70 Å and 1 Ge at 2.73 Å (of which 1 Rh is now 3.75 Å away), and lies 1.0 Å off the site.", "The remaining notes are on the crystal's structure and ground state.", "The ground state's band edges weren't searched for again with spin–orbit coupling, so its gap with that may be too wide.", "In r²SCAN, a gap as narrow as this crystal's is often half the real one, or less."]}, "run_times": {"this_property": ["Our DFT code, r²SCAN single point (24 atoms, 18 k-points): 15 s on 4 vCPUs (Intel Xeon 6975P-C).", "Our DFT code, HSE06 single point with band energies (24 atoms, 54 k-points, bands at 5 k-points): 7.0 min on 32 vCPUs (AMD EPYC).", "Our DFT code, HSE06 single point (24 atoms, 54 k-points): 3.8 min on 32 vCPUs (AMD EPYC).", "Our DFT code, r²SCAN single point with band energies (24 atoms, 75 k-points, bands at 4 k-points): 35 s on 4 vCPUs (Intel Xeon 6975P-C).", "Our DFT code, r²SCAN DFPT permittivity and Born charges with their ground state (24 atoms, 18 k-points): 9.4 min on 16 vCPUs (AMD EPYC).", "Our DFT code, r²SCAN DFPT Γ-point phonons with their ground state (24 atoms, 18 k-points): 90 min on 16 vCPUs (AMD EPYC).", "pydefect, finite-size charge corrections, 22 runs: 2 to 4 s each on 4 vCPUs (AMD EPYC), summing to 59 s.", "Its runs, timed or not, include those on the perfect crystal, and the semilocal search for the defect's structures."]}}